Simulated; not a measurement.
{"formula": "Ta2NbW", "space_group": "P4/mmm", "property": "optical response and colour of a metal", "method": {"name": "r²SCAN", "program": "dft", "known_error": "In our tests on 21 metals, its reflectance near 633 nm missed the measured one by 4 percentage points in the median, but by 19 to 28 in copper, TiN and AuAl₂, and in an earlier test by 38 in VN."}, "notes": ["The spectrum is that of independent particles, without local fields or spin–orbit coupling. The free electrons' damping isn't calculated, but taken as 0.1 eV. The transitions between bands are smeared by 0.1 eV, and their lifetimes, which would smooth peaks and dips, are left out.", "A reflectance is a flat surface's at normal incidence, and the colour is that of its mirror reflection in daylight. They and ε are means over polarisations. The film is free-standing and has that mean ε, and the sunlight is AM1.5G. The sphere is far smaller than the wavelength, and a value for a range is a mean over photon energy.", "The lowest plasmon is taken as the first energy at which ε₁ rises through zero with an ε₂ under 2, or under 5 if that zero is sharp. The strongest peak of energy loss can lie far higher. Over 8 eV ε₁ often grazes zero, so the plasmon can be many eV wide, and another zero could have counted. Its energy hasn't been tested against measurement."], "caution": "The crystal's structure or ground state is in some doubt; see the notes after the results.", "structure": {"cell": {"a": 3.253, "c": 6.578}, "sites": [["Ta", "2g", 0, 0, 0.2584], ["Nb", "1c", 0.5, 0.5, 0], ["W", "1d", 0.5, 0.5, 0.5]], "relaxed_in": "r²SCAN", "starting_structure": "a calculated one from the Alexandria database"}, "values": {"unscreened_plasma_energy_of_free_electrons_eV": 7.99, "least_unscreened_plasma_energy_over_polarisations_eV": 7.54, "polarisation_of_plasmon_and_onset": "none, as they are those of the mean ε", "lowest_plasmon_eV": 23.04, "interband_onset_eV": null, "reflectance_percent": {"450 nm": 49, "550 nm": 48, "633 nm": 53, "650 nm": 55}, "permittivity_at_633_nm": {"ε1": -2.5, "ε2": 16}, "interband_ε2": {"0.5 eV": 44, "0.75 eV": 32, "1 eV": 14, "1.25 eV": 12, "1.5 eV": 14, "2 eV": 15, "3 eV": 18, "5 eV": 23}, "plasmonic_quality_−ε1/ε2_at_633_nm": 0.16, "colour_CIELAB": {"L*": 75, "a*": 3, "b*": 0, "C*": 3}, "sunlight_absorbed_by_an_opaque_piece_percent": 34, "daylight_through_a_10_nm_film_percent": 27, "width_of_hyperbolic_range_eV": 0.0, "absorption_of_a_small_sphere_in_water_um2_per_um3": {"400 to 700 nm": 14, "700 to 1350 nm": 5.2}, "mean_interband_ε2_from_800_to_2500_nm": 21}, "ground_state": {"method": "r²SCAN", "program": "dft", "energy_above_hull_meV_per_atom": 17, "magnetic_order": "none"}, "notes_on_the_results": {"notes": ["The free electrons' plasma energy is 7.99 eV (8.2 across c and 7.5 along c). The mean ε₁ first rises through zero at 2.10 eV, but with an ε₂ of 15 that is too damped to count as a plasmon. The lowest zero that is sharp, or has little loss, is the plasmon at 23.04 eV.", "Up to 8 eV, the mean ε₂ of the transitions between bands has local peaks of 18 at 3.0 eV and 23 at 5.0 eV. It is already over 1 at 0.3 eV, the lowest energy that is looked at, so no onset is given. A clear window, in which it stays under 1 just above the plasmon, is looked for only where the plasmon lies under 5 eV.", "At 633 nm, depending on the polarisation, it reflects 54% across c and 51% along c, a contrast of 3 points.", "Between 0.5 and 5 eV, a small sphere of it in water absorbs with its most prominent peak at 3.96 eV, where its cross-section for each volume is 28 μm² per μm³ and ε is 1.6 + 13i. The sphere's plasmon needs ε₁ near −3.5 and a small ε₂.", "From 3.40 eV to 3.70 eV, ε₁ is negative for one polarisation and positive for another, and that is the widest of several such stretches. But to count as hyperbolic it has to be larger in size than ε₂ in both, and no such range is 0.05 eV wide. Within that stretch it comes nearest at 3.44 eV, where ε is −0.14 + 17i across c and 0.15 + 17i along c.", "The remaining notes are on the crystal's structure and ground state.", "Another structure of this formula, one from Alexandria in space group Fm-3m, lies 7 meV per atom below the crystal."]}, "run_times": {"this_property": ["r²SCAN single point with independent-particle optics (4 atoms, 968 k-points, 484-point k-mesh for the optics, 70 bands, k·p interpolation between the k-points): 52 s on 4 vCPUs (AMD EPYC)."]}}